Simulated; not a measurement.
{"formula": "Ta2NbIr3", "space_group": "Imma", "property": "orbital make-up of the electronic states", "method": {"name": "r²SCAN, with Löwdin's projections of the states", "program": "our DFT code", "known_error": "In our tests on 61 crystals, our DFT code and VASP agreed within 0.05 eV on a centre and 1 point on a share nine times in ten, but another choice of orbitals often changes a share by 10 to 60% of itself, and typically moves a centre by 0.1 eV, or by 0.3 for an early metal's d and 0.7 for a metal's p."}, "notes": ["Our DFT code projects the states on free atoms' orbitals, made orthogonal by Löwdin's method, and our own script averages over energy, so counts and shares are approximate.", "A shell's centre is the mean energy of the middle 80% of its filled states, over all its element's atoms, and its marks are the means around their 10% and 90% points. Its count includes its share of the bonds, so a formally empty shell has one too.", "Energies are from the Fermi level, and states are counted down to −12 eV, or −17 for Ta 5d and Nb 4d. A shell may have gaps between its marks, so its centre is a mean and needn't be a level. Weight in a distant band can pull a mark far out, and the centre too.", "Densities of states are of both spins, and are converged to about 5%, except beside narrow peaks and in dips. Those at the Fermi level are averaged over about 0.1 eV, so beside a steep edge they take in its tail.", "The rest of the states lies in shells that aren't named, such as most elements' outer s, or in no orbital, as between the atoms. Most metals' empty p shells aren't projected on, so their neighbours' counts and shares take in part of that weight.", "These states are calculated without spin–orbit coupling, which would split Ir 5d and Ta 5d."], "structure": {"cell": {"a": 4.143, "b": 7.573, "c": 12.187}, "sites": [["Ta", "4e", 0, 0.25, 0.1547], ["Ta", "4e", 0, 0.25, 0.5212], ["Nb", "4e", 0, 0.25, 0.8243], ["Ir", "4a", 0, 0, 0], ["Ir", "8h", 0, 0.0236, 0.3338]], "relaxed_in": "r²SCAN", "starting_structure": "a calculated one from the Alexandria database"}, "values": {"filled_shells": {"Ta 5d": {"electrons_per_atom": 3.9, "centre_eV": -3.47, "lower_mark_eV": -6.1, "upper_mark_eV": -0.6}, "Nb 4d": {"electrons_per_atom": 4.2, "centre_eV": -2.81, "lower_mark_eV": -5.7, "upper_mark_eV": -0.8}, "Ir 5d": {"electrons_per_atom": 7.9, "centre_eV": -3.74, "lower_mark_eV": -5.8, "upper_mark_eV": -1.6}}, "states_at_the_fermi_level_per_eV_per_atom": 0.67, "mean_states_per_eV_per_atom_in_ranges_from_the_fermi_level": {"−1.5 to 0 eV": 0.66, "−0.3 to 0 eV": 0.5, "0 to 0.3 eV": 0.65, "0 to 1.5 eV": 0.76}, "shares_at_the_fermi_level_percent": {"Ta 5d": 48, "Ir 5d": 27, "Nb 4d": 16, "the rest": 9}, "states_at_the_fermi_level_per_eV_per_atom_of_its_element": {"Ta 5d": 0.96, "Nb 4d": 0.64, "Ir 5d": 0.35}}, "ground_state": {"method": "r²SCAN", "program": "our DFT code", "energy_above_hull_meV_per_atom": 0, "magnetic_order": "none"}, "notes_on_the_results": {"notes": ["Within 1.5 eV of the Fermi level the density of states, per eV and atom and averaged over about 0.1 eV, is highest (1.03) at −1.45 eV. Within 1.5 eV of the Fermi level it is lowest (0.33) at −0.30 eV."]}, "run_times": {"this_property": ["Our DFT code, r²SCAN single point with density of states (12 atoms, 10×10×10 k-mesh, 18×18×18 k-mesh for the density of states): 1.7 min on 16 vCPUs (AMD EPYC)."]}}